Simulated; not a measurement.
{"formula": "Zr5Si3", "space_group": "P6_3/mcm", "property": "sound speeds, the Debye temperature, and rough estimates of the thermal conductivity", "method": {"name": "Christoffel's equation for sound, starting from the crystal as relaxed in optB88-vdW", "program": "VASP 6.6.1", "run_in": "optB88-vdW", "by_quantity": ["Debye temperature, longitudinal speed of sound, transverse speed of sound: optB88-vdW, from the elastic constants"], "in_general": "The elastic constants, from strained cells in the ground state's own method, give the speeds and the Debye temperature. Cahill's model gives the conductivity of a glass, and Slack's formula a rough one for the crystal, with no scattering calculated and the anharmonicity guessed from Poisson's ratio. In our test on 51 measured crystals, with r²SCAN's elastic constants, Slack's was typically off by a factor of 2.6, either way. The ground state's own program gives the stresses. Our own scripts fit the elastic constants to them, and apply the published formulas."}, "structure": {"cell": {"a": 8.005, "c": 5.575}, "sites": [["Zr", "4d", "1/3", "2/3", 0], ["Zr", "6g", 0.2532, 0, 0.25], ["Si", "6g", 0.6116, 0, 0.25]], "relaxed_in": "optB88-vdW", "starting_structure": "a measured one from the Crystallography Open Database"}, "values": {"longitudinal_sound_speed_of_a_polycrystal_in_km/s": 6.36, "shear_sound_speed_of_a_polycrystal_in_km/s": 3.7, "Debye_mean_of_the_sound_speeds_in_km/s": 4.1, "highest_sound_speed_in_any_direction_in_km/s": 6.59, "lowest_sound_speed_in_any_direction_in_km/s": 3.53, "acoustic_impedance_of_a_polycrystal_in_MRayl": 36.9, "Debye_temperature_from_the_elastic_constants_in_K": 455, "least_lattice_thermal_conductivity_at_300_K_by_Cahill's_model_in_W/(m_K)": 0.93, "lattice_thermal_conductivity_at_300_K_by_Slack's_formula_in_W/(m_K)": null}, "notes_on_the_results": {"notes": ["Sound, from the elastic constants by VASP's optB88-vdW: in a polycrystal 6.36 km/s lengthwise and 3.70 in shear, from a bulk modulus of 129 GPa, a shear modulus of 79.5 GPa and a density of 5.80 g/cm³. Its acoustic impedance is 36.9 MRayl.", "The three waves' speeds in km/s are 6.59, 3.70 and 3.53 along a; 6.39, 3.53 and 3.53 along c. Over all directions they range from 3.53 to 6.59.", "Debye temperature: 455 K, from a mean speed of 4.10 km/s, which is over the single crystal's directions and weights the slowest waves most.", "Cahill's model gives 0.93 W/(m K) at 300 K for the conductivity that its lattice would have as a glass, which is roughly the least that it could have.", "In optB88-vdW it is a metal, whose electrons carry and scatter heat, so Slack's estimate is left out."]}, "run_times": {"this_calculation": ["The learned potential PET-OMat, finite-difference Hessian to precondition DFT's relaxation, 4 runs (16 atoms): 9 to 10 s each on 4 vCPUs (Intel Xeon), summing to 38 s.", "VASP, optB88-vdW relaxation in a fixed cell for the elastic constants, 4 runs (16 atoms, 539 k-points): from 6.9 min (3 steps) to 22 min (4 steps) on 32 vCPUs, summing to 51 min.", "Together these used 27 vCPU-hours."]}}